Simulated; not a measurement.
{"formula": "BaAlF6", "space_group": "R-3m", "property": "a calculation that gave no result", "of": {"calculation": "the phonons' Boltzmann equation", "settings": {"functional": "r2SCAN", "temperature": 300, "grain": 100}}, "method": {"name": "the phonons' Boltzmann equation, for the crystal as relaxed in r²SCAN", "program": "dft"}, "notes": ["The remaining notes are on the crystal's structure and ground state.", "r²SCAN can give a metal moments that are too large, or that the real one lacks, and can choose the wrong order."], "caution": "The crystal's structure or ground state is in some doubt; see the notes after the results.", "structure": {"cell": {"a": 7.244, "c": 7.151}, "sites": [["Ba", "3a", 0, 0, 0], ["Al", "3b", 0, 0, 0.5], ["F", "18h", 0.1144, 0.8856, 0.6513]], "relaxed_in": "r²SCAN", "starting_structure": "a calculated one from the Alexandria database"}, "ground_state": {"method": "r²SCAN", "program": "dft", "energy_above_hull_meV_per_atom": 81, "magnetic_order": "ferromagnetic", "kind_of_order_is_decided_in_this_method": false}, "notes_on_the_results": {"notes": ["The conductivity isn't settled, since in 2 of the first 2 pairs of displaced supercells the electrons settled with other magnetic moments than the crystal's at rest. The supercells have other k-points and another smearing than the ground state, which can change a metal's moments too.", "The remaining notes are on the crystal's structure and ground state.", "The magnetic order is undecided, since the lowest states are too close to rank with confidence.", "The crystal's carriers and moments are those of holes in its anions' p bands. A functional without exact exchange spreads such holes too far, and so can a hybrid on the same symmetric structure. A real crystal would probably trap them, on single anions or in bonds between two, and not be a magnetic metal."]}, "run_times": {"this_calculation": ["Drawing of randomly displaced supercells: 1 s on 4 vCPUs (AMD EPYC).", "r²SCAN single point, 4 runs (spin-polarised): from 16 s to 52 s (both of those: 40 atoms, 36 k-points) on 16 vCPUs, summing to 1.9 min.", "Together these used 31 vCPU-minutes."]}}